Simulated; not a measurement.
{"formula": "Ba4Sn3O10", "space_group": "I4/mmm", "property": "relaxed structure and formation energy", "method": {"name": "r²SCAN", "program": "dft", "known_error": "On oxides and halides in our tests, it missed measured formation enthalpies by 0.07 eV per atom and volumes by 1% on average. Its competing phases and elements may have used one too. Put on one zero, their energies agreed within 0.13 meV per atom in nine of ten, but about one magnetic run in fifty ended in another state."}, "notes": ["A learned potential took the relaxation's first steps, and DFT finished it. No distortion of lower symmetry was looked for, except any that an order of spins or orbitals brings, so the crystal may be unstable against one.", "The values with spin–orbit coupling rest on a further run, with no atom moved. All the others leave it out.", "The hull is built from a list of measured and predicted phases of these elements, in the same method. Most of those were relaxed by a learned potential and then loosely by DFT, which in a few left the potential's cell as it was.", "A label such as Ba1 counts that element's sites, in the structure's order.", "The formation energy is relative to bcc Ba, grey Sn and O₂ molecules.", "The gap of an oxide of Zn, Cd, In or tetravalent Sn in r²SCAN is often half the real one."], "values": {"formation_energy_eV_per_atom": -2.526, "energy_above_hull_meV_per_atom": 0, "cohesive_energy_eV_per_atom": 5.25, "band_gap_eV": 2.2, "gap_is_direct": false, "least_direct_gap_eV": 2.51, "density_g_per_cm3": 6.91, "volume_Å3_per_atom": 15.06, "magnetic_order": "none", "formation_energy_with_spin_orbit_eV_per_atom": -2.522, "band_gap_with_spin_orbit_eV": 2.2, "least_direct_gap_with_spin_orbit_eV": 2.46, "dimensions_of_bonding": 3, "is_polar": false, "nearest_neighbours_Å": {"Sn–O": 2.06, "Ba–O": 2.66}, "neighbours": {"Ba1": "9 O (1 at 2.66, 4 at 2.84 and 4 at 2.93 Å)", "Ba2": "12 O (4 at 2.91 and 8 at 2.93 Å) [BaO₁₂ cuboctahedron]", "Sn1 and Sn2": "6 O at 2.06 to 2.08 Å [SnO₆ octahedron]", "O1, O2 and O4": "2 Sn at 2.06 to 2.08 Å (179 to 180° apart) and 4 Ba at 2.84 to 2.93 Å", "O3": "1 Sn at 2.06 Å and 5 Ba (1 at 2.66 and 4 at 2.93 Å)"}, "shortest_distances_of_other_pairs_Å": {"Ba–Sn": 3.5}, "lowest_mixture_of_other_formulas": [{"formula": "Ba3Sn2O7", "space_group": "I4/mmm", "share_of_atoms": 0.706, "formation_energy_eV_per_atom": -2.552, "structure_is_from": "the Materials Project"}, {"formula": "BaSnO3", "space_group": "Pm-3m", "share_of_atoms": 0.294, "formation_energy_eV_per_atom": -2.463, "structure_is_from": "the Materials Project"}], "energy_above_that_mixture_meV_per_atom": 0}, "structure": {"cell": {"a": 4.143, "c": 29.83}, "sites": [["Ba", "4e", 0, 0, 0.2969], ["Ba", "4e", 0, 0, 0.4313], ["Sn", "2a", 0, 0, 0], ["Sn", "4e", 0, 0, 0.1387], ["O", "4c", 0, 0.5, 0], ["O", "4e", 0, 0, 0.0692], ["O", "4e", 0, 0, 0.2078], ["O", "8g", 0, 0.5, 0.1379]], "relaxed_in": "r²SCAN", "before_relaxation": {"source": "a calculated one from the Alexandria database", "space_group": "I4/mmm", "cell": {"a": 4.203, "c": 30.177}, "sites": [["Ba", "4e", 0, 0, 0.2971], ["Ba", "4e", 0, 0, 0.4312], ["Sn", "2a", 0, 0, 0], ["Sn", "4e", 0, 0, 0.1391], ["O", "4c", 0, 0.5, 0], ["O", "4e", 0, 0, 0.0693], ["O", "4e", 0, 0, 0.2081], ["O", "8g", 0, 0.5, 0.1381]]}}, "notes_on_the_results": {"notes": ["Through its 9 O, Ba1 shares faces with 5 Ba and 4 Sn, edges with 4 Ba, and corners with 8 Ba and 1 Sn. Through its 12 O, Ba2 shares faces with 6 Ba and 8 Sn, and corners with 12 Ba. Through its 6 O, Sn1 shares faces with 8 Ba, and corners with 6 Sn (Sn–O–Sn 180°). Through its 6 O, Sn2 shares faces with 8 Ba, and corners with 1 Ba and 5 Sn (Sn–O–Sn 179 to 180°).", "Learned potentials relaxed some other structures of this formula and put them higher, and DFT didn't calculate them. The nearest is in space group Cmce, and is estimated to lie about 80 meV per atom higher.", "The relaxed crystal is itself among the listed phases, one built by analogy with a form of Ba₄Pb₃O₁₀.", "No moments survive from a start with parallel spins.", "The band gap is indirect, from the zone-boundary point k = (0.5, 0.5, 0) to Γ. The least direct gap lies at Γ. Here k is in the reciprocal axes of the conventional cell."]}, "run_times": {"relaxation_and_ground_state": ["The learned potential PET-MAD, first guess at the structure, which DFT may not use (17 atoms): 13 s on 4 vCPUs (AMD EPYC).", "r²SCAN single point, 3 runs (17 atoms): from 4 s (25 k-points) to 10 s (243 k-points) on 4 vCPUs (AMD EPYC), summing to 22 s.", "r²SCAN relaxation (17 atoms, 49 k-points, 4 steps): 8 s on 4 vCPUs (AMD EPYC).", "r²SCAN single point with band energies, 2 runs (17 atoms, 49 k-points): 8 s (bands at 34 k-points) and 14 s (bands at 7 k-points) on 4 vCPUs (AMD EPYC).", "r²SCAN+SOC single point with band energies (17 atoms, 25 k-points, bands at 9 k-points): 8 s on 16 vCPUs (AMD EPYC).", "Together these used 6.5 vCPU-minutes."]}}